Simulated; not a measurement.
{"material": "amorphous Y₀.₆Al₀.₄O₁.₅ on GaN", "family": "amorphous insulators on GaN and silicon carbide", "design": {"channel": "GaN", "host": "Y", "guest": "Al", "share": 0.4, "nitrogen": 0}, "what": "one cell of amorphous Y₀.₆Al₀.₄O₁.₅", "formula": "Al17Y25O63", "method": "Quenched from the melt with the learned potential PET-MAD, which also gave the vibrations, and relaxed with its cell in r²SCAN (our DFT code). The gap with vibrations is from one snapshot, so its difference from the gap at rest is noisy. A gap is at Γ. It passes over one filled level for every 20 anions, and up to as many empty ones that are spread over fewer than ten atoms. The optical permittivity is from r²SCAN in VASP.", "check_against_measurements": {"summary": "Barriers for holes were compared with 18 photoemission values from three groups, mostly of simple oxides on GaN. A change of insulator within one group's values was 0.63 eV off, against 1.03 eV for predicting no change, but among the metal oxides alone it was hardly better than predicting no change. Barriers for electrons failed the same check (1.6 eV off, no better than no change), and oxynitrides, the interface's own dipole and the other properties are unchecked.", "properties": {"barrier for holes": {"bar": "missed, with an error in a change of 0.63 eV, where 0.5 was allowed and predicting no change gives 1.03", "least_change_taken_as_resolved": "0.65 eV"}}, "failed": {"barrier for electrons": "an error in a change of 1.63 eV, against a bar of 0.50 and 1.60 for predicting no change"}}, "known_limit": "Against 12 measured cases on GaN and SiC, ten of this method's conduction edges were within about 0.8 eV, as often high as low. MgO's was about 3 eV too low, and that of an oxide of Al and Ti 1.5 eV too high. So a change in the barrier for electrons between insulators was no better than predicting none.", "caveats": ["By our own rule, a cell is partly crystallised if its cations' strongest Bragg peak is over half a perfect crystal's. Glassy ones have 0.15 to 0.4 of it, and some lie between.", "The hybrid's gaps of these glasses can miss those of real films by about 2 eV either way. Silica's is 9.9 eV against a measured 8.9 (Afanas'ev and Stesmans, 2000), and MgO's barriers on GaN are 2.3 eV for holes and 0.1 for electrons, against a measured 1.2 and 2.8 (Supardan and colleagues, 2019)."], "quench_ps": 13.8, "partly_crystallised": false, "density_g_cm3": 4.329, "optical_permittivity_zz": 3.357, "gap_ev": {"r2scan": 4.451, "hse06": 5.461, "dielectric_dependent_pbe0": 6.645, "dielectric_dependent_pbe0_with_vibrations": 6.42}, "cations": {"Al": {"anions_around": 4.235, "median_bond_angstrom": 1.77}, "Y": {"anions_around": 6.56, "median_bond_angstrom": 2.296}}, "largest_force_left_ev_angstrom": 0.032, "structure_from_learned_potential": {"lattice_angstrom": [[11.269, 0.0, 0.0], [0.0, 11.269, 0.0], [0.0, 0.0, 11.269]], "sites_fractional": [["O", 0.2535, 0.6143, 0.1116], ["Y", 0.6683, 0.192, 0.5481], ["O", 0.2925, 0.3963, 0.9259], ["O", 0.1694, 0.8882, 0.8813], ["O", 0.0845, 0.5169, 0.2427], ["O", 0.1918, 0.6201, 0.4855], ["Al", 0.6575, 0.2423, 0.2329], ["Al", 0.7916, 0.7244, 0.3554], ["Y", 0.2348, 0.121, 0.5432], ["Al", 0.4838, 0.9424, 0.5248], ["Al", 0.2528, 0.9294, 0.0114], ["Al", 0.9306, 0.5282, 0.2731], ["Y", 0.5339, 0.0178, 0.0539], ["O", 0.6149, 0.0197, 0.4804], ["O", 0.5678, 0.4464, 0.9254], ["O", 0.4627, 0.4473, 0.6619], ["Al", 0.7215, 0.6634, 0.8138], ["O", 0.4721, 0.605, 0.394], ["O", 0.2949, 0.2221, 0.1153], ["Y", 0.2513, 0.9242, 0.3044], ["O", 0.6717, 0.0014, 0.9209], ["O", 0.9744, 0.2427, 0.7695], ["Y", 0.6886, 0.5758, 0.0669], ["Al", 0.2315, 0.6386, 0.635], ["O", 0.8478, 0.4136, 0.339], ["O", 0.9063, 0.886, 0.5089], ["O", 0.5847, 0.6099, 0.7672], ["O", 0.3266, 0.4098, 0.258], ["O", 0.9129, 0.6323, 0.4015], ["Y", 0.9479, 0.2596, 0.9827], ["Y", 0.0392, 0.0567, 0.8092], ["Al", 0.9249, 0.2151, 0.6181], ["O", 0.0559, 0.2519, 0.1632], ["Y", 0.3342, 0.2042, 0.9151], ["O", 0.605, 0.2906, 0.3745], ["O", 0.5481, 0.8603, 0.6461], ["O", 0.1328, 0.1845, 0.9264], ["O", 0.2365, 0.1234, 0.3249], ["Al", 0.0627, 0.789, 0.8111], ["O", 0.5455, 0.1354, 0.2139], ["Y", 0.7531, 0.9006, 0.6252], ["O", 0.344, 0.8469, 0.1215], ["Y", 0.5396, 0.7629, 0.279], ["Y", 0.1363, 0.368, 0.7783], ["O", 0.9906, 0.0322, 0.3107], ["Y", 0.7336, 0.9942, 0.3183], ["O", 0.1252, 0.7515, 0.6736], ["Al", 0.9909, 0.8965, 0.2283], ["O", 0.6546, 0.3669, 0.1373], ["O", 0.5524, 0.2415, 0.6886], ["Al", 0.6126, 0.3155, 0.9916], ["O", 0.89, 0.0805, 0.9346], ["O", 0.3622, 0.9967, 0.6101], ["Y", 0.4029, 0.5401, 0.8272], ["O", 0.0328, 0.4339, 0.9481], ["O", 0.379, 0.247, 0.4942], ["O", 0.1718, 0.9997, 0.1267], ["O", 0.0071, 0.3101, 0.5128], ["O", 0.141, 0.9427, 0.4682], ["O", 0.689, 0.5158, 0.5426], ["Al", 0.4157, 0.3015, 0.6365], ["O", 0.1032, 0.7917, 0.2786], ["O", 0.8854, 0.5808, 0.1331], ["O", 0.7759, 0.0872, 0.703], ["O", 0.7969, 0.5303, 0.8596], ["O", 0.77, 0.7257, 0.6839], ["Y", 0.2798, 0.5748, 0.3211], ["Y", 0.0561, 0.6702, 0.097], ["Y", 0.3993, 0.24, 0.3005], ["Y", 0.943, 0.2413, 0.332], ["O", 0.3692, 0.0009, 0.9334], ["O", 0.018, 0.6715, 0.9018], ["Al", 0.7528, 0.1178, 0.8545], ["Y", 0.0559, 0.762, 0.4829], ["O", 0.2334, 0.5218, 0.7303], ["Al", 0.9887, 0.0139, 0.4763], ["O", 0.4202, 0.8807, 0.393], ["Al", 0.3739, 0.7021, 0.0593], ["O", 0.3718, 0.701, 0.6579], ["O", 0.6755, 0.7873, 0.4392], ["O", 0.982, 0.8527, 0.0804], ["Al", 0.9531, 0.5367, 0.8536], ["Y", 0.2039, 0.4039, 0.0987], ["O", 0.6304, 0.9056, 0.1841], ["Y", 0.6527, 0.4144, 0.7397], ["O", 0.8601, 0.1264, 0.4797], ["O", 0.6987, 0.6318, 0.2657], ["O", 0.5151, 0.1993, 0.9808], ["O", 0.7408, 0.2664, 0.9096], ["O", 0.5062, 0.6506, 0.1204], ["O", 0.2857, 0.2414, 0.712], ["Y", 0.3814, 0.862, 0.7642], ["O", 0.7188, 0.7317, 0.9528], ["O", 0.7963, 0.3186, 0.6243], ["O", 0.9386, 0.884, 0.801], ["Y", 0.8913, 0.471, 0.547], ["Y", 0.5563, 0.6662, 0.5846], ["Al", 0.1729, 0.1467, 0.1746], ["O", 0.9906, 0.4993, 0.7085], ["O", 0.8517, 0.8422, 0.2754], ["O", 0.3751, 0.7231, 0.9071], ["Y", 0.8308, 0.8865, 0.9675], ["O", 0.0424, 0.0915, 0.6103], ["O", 0.7896, 0.1652, 0.2324], ["Y", 0.6268, 0.4817, 0.3688]]}, "structure_after_r2scan": {"lattice_angstrom": [[10.94, 0.116, -0.328], [0.116, 11.749, -0.066], [-0.328, -0.066, 11.021]], "sites_fractional": [["O", 0.2499, 0.6155, 0.102], ["Y", 0.6594, 0.1912, 0.5415], ["O", 0.2961, 0.3931, 0.9181], ["O", 0.1534, 0.8911, 0.8878], ["O", 0.0969, 0.5176, 0.2351], ["O", 0.1824, 0.6326, 0.4794], ["Al", 0.6469, 0.2362, 0.2443], ["Al", 0.7882, 0.7046, 0.3482], ["Y", 0.2411, 0.1122, 0.5601], ["Al", 0.496, 0.9438, 0.5259], ["Al", 0.2509, 0.9322, 0.0138], ["Al", 0.9419, 0.5184, 0.268], ["Y", 0.5342, 0.0337, 0.0564], ["O", 0.6339, 0.0131, 0.4952], ["O", 0.5729, 0.4562, 0.9349], ["O", 0.4754, 0.4087, 0.6829], ["Al", 0.7275, 0.6642, 0.8018], ["O", 0.4643, 0.6379, 0.3786], ["O", 0.2847, 0.24, 0.1257], ["Y", 0.2491, 0.943, 0.3163], ["O", 0.6457, 0.0118, 0.894], ["O", 0.9809, 0.2458, 0.7822], ["Y", 0.6885, 0.5884, 0.0518], ["Al", 0.2269, 0.6485, 0.6329], ["O", 0.8819, 0.3992, 0.3313], ["O", 0.8963, 0.9012, 0.5163], ["O", 0.5905, 0.5993, 0.7515], ["O", 0.3646, 0.4276, 0.2791], ["O", 0.9152, 0.6165, 0.3986], ["Y", 0.9357, 0.2705, 0.9715], ["Y", 0.0118, 0.0507, 0.823], ["Al", 0.9228, 0.2107, 0.6283], ["O", 0.0365, 0.2477, 0.1554], ["Y", 0.3262, 0.2075, 0.9218], ["O", 0.5998, 0.299, 0.3798], ["O", 0.561, 0.8537, 0.6447], ["O", 0.1293, 0.1572, 0.9541], ["O", 0.233, 0.1305, 0.3597], ["Al", 0.05, 0.7922, 0.8128], ["O", 0.5252, 0.1385, 0.2241], ["Y", 0.7625, 0.9027, 0.6501], ["O", 0.3438, 0.8404, 0.1172], ["Y", 0.5375, 0.7765, 0.2602], ["Y", 0.1294, 0.3731, 0.7366], ["O", 0.9771, 0.0157, 0.3147], ["Y", 0.7591, 0.978, 0.3391], ["O", 0.112, 0.7514, 0.6741], ["Al", 0.9924, 0.8881, 0.23], ["O", 0.6458, 0.3608, 0.1532], ["O", 0.5852, 0.2093, 0.7276], ["Al", 0.6081, 0.3258, 0.0004], ["O", 0.8648, 0.0917, 0.9442], ["O", 0.3734, 0.9859, 0.6165], ["Y", 0.4075, 0.5349, 0.8182], ["O", 0.0419, 0.4345, 0.9452], ["O", 0.4268, 0.2083, 0.5205], ["O", 0.1812, 0.0079, 0.1338], ["O", 0.0251, 0.3057, 0.5462], ["O", 0.1397, 0.94, 0.479], ["O", 0.6794, 0.5202, 0.5036], ["Al", 0.44, 0.2671, 0.667], ["O", 0.1185, 0.7935, 0.276], ["O", 0.886, 0.58, 0.13], ["O", 0.802, 0.0976, 0.705], ["O", 0.8017, 0.5378, 0.8649], ["O", 0.7724, 0.7182, 0.668], ["Y", 0.2753, 0.59, 0.3203], ["Y", 0.0499, 0.6772, 0.098], ["Y", 0.3881, 0.2422, 0.3186], ["Y", 0.9521, 0.2264, 0.3309], ["O", 0.3644, 0.0064, 0.941], ["O", 0.0213, 0.6714, 0.8984], ["Al", 0.7164, 0.136, 0.836], ["Y", 0.0423, 0.7671, 0.4727], ["O", 0.234, 0.5229, 0.7111], ["Al", 0.9921, 0.0145, 0.4916], ["O", 0.433, 0.8964, 0.3836], ["Al", 0.3643, 0.7026, 0.0476], ["O", 0.3754, 0.7021, 0.6471], ["O", 0.6773, 0.7883, 0.4196], ["O", 0.9717, 0.856, 0.0779], ["Al", 0.9618, 0.5384, 0.8529], ["Y", 0.2107, 0.4197, 0.0898], ["O", 0.6597, 0.9133, 0.1618], ["Y", 0.6678, 0.4129, 0.7513], ["O", 0.8696, 0.1313, 0.4827], ["O", 0.6892, 0.6248, 0.2532], ["O", 0.5163, 0.2089, 0.9849], ["O", 0.7339, 0.2814, 0.9098], ["O", 0.5045, 0.6526, 0.107], ["O", 0.294, 0.2319, 0.7201], ["Y", 0.4002, 0.8527, 0.7613], ["O", 0.7137, 0.742, 0.9369], ["O", 0.7901, 0.318, 0.6195], ["O", 0.9149, 0.8823, 0.8066], ["Y", 0.878, 0.4619, 0.5295], ["Y", 0.572, 0.673, 0.5643], ["Al", 0.1545, 0.1542, 0.1159], ["O", 0.9783, 0.4997, 0.7023], ["O", 0.8732, 0.8152, 0.2922], ["O", 0.3661, 0.7157, 0.8928], ["Y", 0.7984, 0.9053, 0.9841], ["O", 0.05, 0.0868, 0.6291], ["O", 0.7784, 0.1542, 0.2496], ["Y", 0.5788, 0.4836, 0.3288]]}, "run_times": ["r²SCAN and HSE06 on the channel's crystal in our DFT code (4 atoms): 11 s on 16 vCPUs (Intel Xeon).", "melt, quench and vibrations of the glass with PET-MAD, 6 runs (105 atoms): 1,989 to 2,184 s each on 4 vCPUs (AMD EPYC).", "r²SCAN relaxation of the glass in our DFT code, 6 runs (105 atoms): 94 to 702 s each on 16 vCPUs (AMD EPYC, Intel Xeon).", "levels of the glass in our DFT code, once with HSE06 and twice with dielectric-dependent PBE0, 6 runs (105 atoms): 182 to 399 s each on 16 vCPUs (AMD EPYC, Intel Xeon).", "melt and quench of the insulator on the channel with PET-MAD, 10 runs (287 atoms): 1,051 to 1,559 s each on 16 vCPUs (AMD EPYC).", "r²SCAN relaxation of the stack in our DFT code, 10 runs (377 atoms): 304 to 1,069 s each on 16 vCPUs (AMD EPYC, Intel Xeon)."]}